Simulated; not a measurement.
{"formula": "ZnSnSb2", "space_group": "I-42d", "property": "surface energy and band edges", "of": {"face": "(1 0 1)", "terminations": ["Sb, with Zn at 0.70 Å beneath it as cut", "Zn, with Sb at 0.55 Å beneath it as cut"]}, "method": {"name": "r²SCAN+rVV10 on a slab, with HSE06 for the band edges that are marked so", "program": "dft", "known_error": "We haven't tested such a face's values against measurement."}, "notes": ["The surface stress is rough: in our test on one face of a metal, it went from 0.8 to 1.9 N/m with the mesh and the thickness.", "The cut breaks 6.8 Zn–Sb (2.63 Å) and 2.3 Sn–Sb (2.82 Å) bonds per nm², for the two new faces together.", "The slab's two sides differ, so its energy and stress are their means, and any pair of numbers is in the order of the terminations.", "The slab is bare and stoichiometric. A learned potential (PET-OMat) chose its cut and starting positions, from which r²SCAN+rVV10 relaxed it, with its middle held. A reconstruction may have been missed.", "The remaining notes are on the crystal's structure and ground state.", "With spin–orbit coupling a gap in r²SCAN+rVV10 is usually too narrow, so it needn't be nearer the real one than the gap without."], "caution": "Some of these results are doubtful; see the notes after them.", "values": {"mean_surface_energy_J_per_m2": 0.71, "ionisation_energy_eV": null, "electron_affinity_eV": null, "mean_tensile_surface_stress_averaged_over_directions_N_per_m": 1.2, "outer_atoms_move_out_from_slab_middle_A": [{"Sb": -0.09}, {"Zn": -0.98}]}, "structure": {"cell": {"a": 6.28, "c": 12.601}, "sites": [["Zn", "4a", 0, 0, 0], ["Sn", "4b", 0, 0, 0.5], ["Sb", "8d", 0.2233, 0.25, 0.125]], "relaxed_in": "r²SCAN+rVV10", "starting_structure": "a calculated one from the Materials Project", "slab": {"atoms": 32, "thickness_A": 22.5, "surface_cell": {"a": 6.28, "b": 7.71, "gamma": 114.0}}}, "ground_state": {"method": "r²SCAN+rVV10", "program": "dft", "energy_above_hull_meV_per_atom": 0, "magnetic_order": "none"}, "notes_on_the_results": {"notes": ["Once relaxed, the slab seems to have an electric field inside, which tilts its levels from one face to the other. So its levels are unreliable, and aren't given as values.", "Relaxing moves Zn atoms by up to 1.1 Å, so the values are of a face that has rearranged, and may no longer end as it was cut.", "The slab has no gap, because its faces have states of their own or charge passes between them. Moments or a larger reconstruction could open a gap and lower the energy.", "The values leave out spin–orbit coupling, which takes the crystal's gap from 0.25 to 0.00 eV, and can move both band edges. If it inverts the bands, the real face may have states that cross the gap.", "Another cut of this face gives 0.71 J/m², as the mean of its two sides.", "Another cut of this face gives 0.72 J/m².", "The remaining notes are on the crystal's structure and ground state.", "In r²SCAN+rVV10, a gap as narrow as this crystal's is often half the real one, or less."]}, "run_times": {"this_property": ["The learned potential PET-OMat, screening and relaxations of candidate slabs, 3 runs (at most 128 atoms): from 30 s (1 face) to 3.8 min (13 faces) on 16 vCPUs (Intel Xeon), summing to 5.3 min.", "r²SCAN+rVV10 relaxation in a fixed cell, 12 runs (cell with vacuum): from 2.8 min (24 atoms, 9 k-points, 3 steps) to 77 min (64 atoms, 18 k-points, 5 steps) on 16 vCPUs, summing to 4.1 h.", "r²SCAN+rVV10 single point, 24 runs: from 27 s (24 atoms, 12 k-points, cell with vacuum) to 37 min (48 atoms, 49 k-points, cell with vacuum) on 16 vCPUs, summing to 2.0 h.", "r²SCAN+rVV10 single point, 3 runs: from 39 s (8 atoms, 120 k-points) to 54 s (16 atoms, 60 k-points) on 4 vCPUs, summing to 2.3 min.", "r²SCAN+rVV10 single point, 2 runs (64 atoms, 36 k-points, cell with vacuum): 5.8 to 10 min each on 32 vCPUs.", "r²SCAN+rVV10 single point with band energies, 3 runs (cell with vacuum): from 8.9 min (40 atoms, 16 k-points, bands at 20 k-points) to 26 min (64 atoms, 10 k-points, bands at 14 k-points) on 16 vCPUs (AMD EPYC), summing to 49 min.", "r²SCAN+rVV10 single point with band energies (8 atoms, 75 k-points, bands at 1 k-point): 24 s on 4 vCPUs (AMD EPYC).", "HSE06 single point with band energies, 2 runs (8 atoms, 75 k-points, bands at 3 k-points): 48 to 52 s each on 16 vCPUs (AMD EPYC).", "HSE06 single point, 3 runs (cell with vacuum): from 14 min (24 atoms, 9 k-points) to 36 min (32 atoms, 6 k-points) on 16 vCPUs, summing to 69 min.", "HSE06 single point (48 atoms, 8 k-points, cell with vacuum): 43 min on 32 vCPUs (AMD EPYC).", "HSE06 single point, unfinished (48 atoms, 6 k-points, cell with vacuum): 5.0 h on 32 vCPUs (Intel Xeon).", "Together these used 322 vCPU-hours.", "These runs were for 6 cuts of its faces together."]}}